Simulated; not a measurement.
{"formula": "Ti4NiRh", "space_group": "P4/mmm", "property": "orbital make-up of the electronic states", "method": {"name": "r²SCAN, with Löwdin's projections of the states", "program": "our DFT code", "known_error": "In our tests on 61 crystals, our DFT code and VASP agreed within 0.05 eV on a centre and 1 point on a share nine times in ten, but another choice of orbitals often changes a share by 10 to 60% of itself, and typically moves a centre by 0.1 eV, or by 0.3 for an early metal's d and 0.7 for a metal's p."}, "notes": ["Our DFT code projects the states on free atoms' orbitals, made orthogonal by Löwdin's method, and our own script averages over energy, so counts and shares are approximate.", "A shell's centre is the mean energy of the middle 80% of its filled states, over all its element's atoms, and its marks are the means around their 10% and 90% points. Its count includes its share of the bonds, so a formally empty shell has one too.", "Energies are from the Fermi level, and states are counted down to −12 eV, or −17 for Ti 3d. A shell may have gaps between its marks, so its centre is a mean and needn't be a level. Weight in a distant band can pull a mark far out, and the centre too.", "Densities of states are of both spins, and are converged to about 5%, except beside narrow peaks and in dips. Those at the Fermi level are averaged over about 0.1 eV, so beside a steep edge they take in its tail.", "The rest of the states lies in shells that aren't named, such as most elements' outer s, or in no orbital, as between the atoms. Most metals' empty p shells aren't projected on, so their neighbours' counts and shares take in part of that weight."], "structure": {"cell": {"a": 3.03, "c": 9.701}, "sites": [["Ti", "2g", 0, 0, 0.3355], ["Ti", "2h", 0.5, 0.5, 0.1543], ["Ni", "1a", 0, 0, 0], ["Rh", "1d", 0.5, 0.5, 0.5]], "relaxed_in": "r²SCAN", "starting_structure": "a calculated one from the Open Quantum Materials Database"}, "values": {"filled_shells": {"Ti 3d": {"electrons_per_atom": 2.9, "centre_eV": -1.62, "lower_mark_eV": -3.8, "upper_mark_eV": -0.4}, "Ni 3d": {"electrons_per_atom": 8.8, "centre_eV": -2.51, "lower_mark_eV": -3.3, "upper_mark_eV": -1.2}, "Rh 4d": {"electrons_per_atom": 8.3, "centre_eV": -3.44, "lower_mark_eV": -4.6, "upper_mark_eV": -1.9}}, "states_at_the_fermi_level_per_eV_per_atom": 0.6, "mean_states_per_eV_per_atom_in_ranges_from_the_fermi_level": {"−1.5 to 0 eV": 1.05, "−0.3 to 0 eV": 0.69, "0 to 0.3 eV": 0.66, "0 to 1.5 eV": 1.22}, "shares_at_the_fermi_level_percent": {"Ti 3d": 63, "Ni 3d": 13, "Rh 4d": 7, "the rest": 18}, "states_at_the_fermi_level_per_eV_per_atom_of_its_element": {"Ti 3d": 0.56, "Ni 3d": 0.47, "Rh 4d": 0.24}}, "ground_state": {"method": "r²SCAN", "program": "our DFT code", "energy_above_hull_meV_per_atom": 7, "magnetic_order": "none"}, "notes_on_the_results": {"notes": ["Within 1.5 eV of the Fermi level the density of states, per eV and atom and averaged over about 0.1 eV, is highest (2.36) at −0.75 eV. It stays above half of that from −0.97 to −0.58 eV. Within 1.5 eV of the Fermi level it is lowest (0.55) at the lower end of that range."]}, "run_times": {"this_property": ["Our DFT code, r²SCAN single point with density of states (6 atoms, 576 k-points, 3,388-point k-mesh for the density of states): 29 s on 4 vCPUs (AMD EPYC)."]}}